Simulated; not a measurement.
{"title": "Li dissolved in Al₃Sc", "series": ["Guests in Al₃Sc, on the Al site", "Guests in Al₃Sc, on the Sc site", "Li in intermetallic compounds, on a host atom's site"], "method": "Plane-wave PAW DFT in our DFT code, in a neutral periodic cell of the ideal crystal, of fixed size, at 0 K, with no zero-point energy or spin–orbit coupling. The learned potential PET-OMat-S 1.0 proposed starting structures, and gives none of the values. r²SCAN relaxed them with quicker settings: a 2×2×2 k-mesh, a smearing of 0.2 eV, coarser grids, larger cores for a host's late metals, and plane waves that fade out around 390 eV. r²SCAN's energies are single points at those structures, on a 6×6×6 mesh (interpolated from a coarser one) with that cutoff at 390 eV and a search for lower electronic and magnetic states, and are extrapolated from a smearing of 0.1 eV to none. PBEsol, RPBE and optB86b-vdW gave single points on the coarse mesh, with spin only where r²SCAN has moments and with those structures stretched to each one's own lattice, and take r²SCAN's correction for the mesh.", "definitions": "A solution energy is that of putting one guest atom in the crystal, and is positive where that costs energy. The guest comes from body-centred cubic Li. A removed host atom goes to a reservoir at either of two limits. Each is where the host meets that pure element (face-centred cubic Al; hexagonal close-packed Sc) or, if that comes first, where the other element's vacancies cost nothing. Each method has its own limits, which are named as in r²SCAN. These are outer bounds, which ignore antisites, the host's other compounds and any that the guest would form. A relaxation volume is by how much the defect would swell a free crystal, from the cell's pressure. The strain energy is roughly what that swelling would take off the solution energy, and hasn't been taken off. A route's highest saddle includes the making of any vacancy, and so is its activation energy in equilibrium, along its easiest direction. Routes and sites that aren't listed aren't compared, and may be lower.", "known_errors": "These solution energies haven't been checked against measurements. In compounds, activation energies were on average 51% off the measured ones, and 9 of 10 were too high. That misses our mark for the values. In tests, a final mesh 1.6 times as dense moved 9 solution energies by 0.03 eV on average (0.9% of their size, and 0.06 eV at most). Cells of twice the size moved 15 solution energies by 0.05 eV on average (1.4% of their size, and 0.19 eV at most). VASP in our DFT code's place moved 9 solution energies by 0.01 eV on average (0.3% of their size, and 0.03 eV at most).", "host": {"name": "Al₃Sc", "structure": "Cu₃Au type", "space_group": "Pm-3m (221)", "r²SCAN lattice constants, Å": [4.087, 4.087, 4.087], "r²SCAN bulk modulus, GPa": 94, "supercell": "108 sites, at least 12.26 Å from their images", "formation energy, eV per atom": {"r²SCAN": -0.49, "PBEsol": -0.47, "RPBE": -0.44, "optB86b-vdW": -0.48}, "r²SCAN mean Bader charges, e": {"Al": -0.42, "Sc": 1.25}, "r²SCAN chemical potentials, in eV from the pure elements'": {"Al-rich": {"Al": 0.0, "Sc": -1.96}, "Sc-rich": {"Al": -0.65, "Sc": 0.0}}}, "sites": {"on the Al site": {"solution energy, eV": {"against pure Al": {"r²SCAN": 0.31, "PBEsol": 0.31, "RPBE": 0.22, "optB86b-vdW": 0.25}, "Al-rich": {"r²SCAN": 0.31, "PBEsol": 0.31, "RPBE": 0.22, "optB86b-vdW": 0.25}, "Sc-rich": {"r²SCAN": -0.34, "PBEsol": -0.32, "RPBE": -0.36, "optB86b-vdW": -0.39}}, "agreement": "r²SCAN, PBEsol, RPBE and optB86b-vdW put its value against pure Al from 0.22 to 0.31 eV, a spread of 29% of r²SCAN's value.", "in r²SCAN": {"guest's nearest atoms' distances, Å": {"Al": [2.86, 2.86, 2.86, 2.86, 2.86, 2.86, 2.86, 2.86], "Sc": [2.93, 2.93, 2.93, 2.93]}, "guest's Bader charge, e": 0.83, "guest's Bader volume, Å³": 3.4, "guest's moment, μB": 0.0, "relaxation volume, Å³": 2.1, "those distances in the perfect crystal, Å": {"Al": [2.89, 2.89, 2.89, 2.89, 2.89, 2.89, 2.89, 2.89], "Sc": [2.89, 2.89, 2.89, 2.89]}, "guest's distance from the site, Å": 0.0, "largest move of a host atom, Å": 0.04, "strain energy of the fixed cell, eV": 0.0, "atoms around the guest (x y z from it, Å)": "Al 2.03 0.00 2.02; Al 0.00 2.03 2.02; Al 0.00 -2.03 2.02; Al -2.03 0.00 2.02; Al -2.03 0.00 -2.02; Al 2.03 0.00 -2.02; Al 0.00 2.03 -2.02; Al 0.00 -2.03 -2.02; Sc -2.07 2.07 0.00; Sc -2.07 -2.07 0.00; Sc 2.07 2.07 0.00; Sc 2.07 -2.07 0.00"}}, "on the Sc site": {"solution energy, eV": {"against pure Sc": {"r²SCAN": 1.71, "PBEsol": 1.66, "RPBE": 1.47, "optB86b-vdW": 1.59}, "Al-rich": {"r²SCAN": -0.25, "PBEsol": -0.23, "RPBE": -0.28, "optB86b-vdW": -0.32}, "Sc-rich": {"r²SCAN": 1.71, "PBEsol": 1.66, "RPBE": 1.47, "optB86b-vdW": 1.59}}, "agreement": "r²SCAN, PBEsol, RPBE and optB86b-vdW put its value against pure Sc from 1.47 to 1.71 eV, a spread of 14% of r²SCAN's value.", "in r²SCAN": {"guest's nearest atoms' distances, Å": {"Al": [2.85, 2.85, 2.85, 2.85, 2.85, 2.85, 2.85, 2.85, 2.85, 2.85, 2.85, 2.85]}, "guest's Bader charge, e": 0.86, "guest's Bader volume, Å³": 3.4, "guest's moment, μB": 0.0, "relaxation volume, Å³": -2.5, "those distances in the perfect crystal, Å": {"Al": [2.89, 2.89, 2.89, 2.89, 2.89, 2.89, 2.89, 2.89, 2.89, 2.89, 2.89, 2.89]}, "guest's distance from the site, Å": 0.0, "largest move of a host atom, Å": 0.04, "strain energy of the fixed cell, eV": 0.0, "atoms around the guest (x y z from it, Å)": "Al 0.00 2.02 2.02; Al 2.02 0.00 2.02; Al -2.02 0.00 2.02; Al 0.00 -2.02 2.02; Al 2.02 2.02 0.00; Al -2.02 2.02 0.00; Al 2.02 -2.02 0.00; Al 0.00 2.02 -2.02; Al -2.02 -2.02 0.00; Al 2.02 0.00 -2.02; Al -2.02 0.00 -2.02; Al 0.00 -2.02 -2.02"}}}, "compared": {"Al-rich": {"lowest of these sites": {"r²SCAN": "Sc site", "PBEsol": "Sc site", "RPBE": "Sc site", "optB86b-vdW": "Sc site"}, "each route's highest saddle over the guest on its lowest site, eV": {"by Al vacancies": {"r²SCAN": 3.26, "PBEsol": 3.23, "RPBE": 2.89, "optB86b-vdW": 3.11}}}, "Sc-rich": {"lowest of these sites": {"r²SCAN": "Al site", "PBEsol": "Al site", "RPBE": "Al site", "optB86b-vdW": "Al site"}, "each route's highest saddle over the guest on its lowest site, eV": {"by Al vacancies": {"r²SCAN": 2.04, "PBEsol": 2.07, "RPBE": 1.81, "optB86b-vdW": 1.9}}}}, "run_times": ["r²SCAN relaxation of the perfect supercell, in our DFT code (108 atoms): 33 s on 16 vCPUs (AMD EPYC).", "r²SCAN single points at the full cutoff, on the fine mesh with a search for lower electronic states, and on the coarse mesh, in our DFT code, 3 runs (108 atoms): 440 to 632 s each on 16 vCPUs (AMD EPYC, Intel Xeon).", "single points in PBEsol, RPBE, optB86b-vdW, in our DFT code, 3 runs (108 atoms): 71 to 163 s each on 8 vCPUs (AMD EPYC, Intel Xeon).", "relaxations of a reference crystal or molecule in each functional, in our DFT code, 8 runs (2 to 4 atoms): 5 to 13 s each on 8 vCPUs (AMD EPYC).", "a search for single sites' forms with the learned potential PET-OMat-S 1.0, which only proposes structures, 2 runs (108 atoms): 42 to 50 s each on 4 vCPUs (AMD EPYC).", "r²SCAN relaxations of one site, in our DFT code, 2 runs (108 atoms): 53 to 57 s each on 8 vCPUs (AMD EPYC)."]}